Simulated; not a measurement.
{"formula": "EuS", "space_group": "Fm-3m", "property": "the elastic constants, and the bulk, shear and Young's moduli", "method": {"name": "small strains, starting from the crystal as relaxed in r²SCAN", "program": "VASP 6.6.1", "run_in": "r²SCAN", "as_run": ["VASP strained the relaxed crystal, in r²SCAN."], "in_general": "The cell is strained slightly along each independent direction, its atoms are relaxed, and the elastic constants are read from the stresses, in the ground state's own method and magnetic order. The moduli are Hill's means for a dense polycrystal at 0 K. They say how a perfect crystal gives at first, and nothing of when it yields or breaks. Our DFT code, VASP or ABINIT gives the forces and stresses, and our own scripts fit the constants to them. Outside our DFT code they also relax the atoms, and they correct VASP's stress for its cutoff.", "caveats": ["The ground state's runs didn't search the filling of the open d or f shell, so a state of lower energy, perhaps with a gap, may have been missed."]}, "notes": ["VASP strained the relaxed crystal, in r²SCAN."], "structure": {"cell": {"a": 5.861}, "sites": [["Eu", "4a", 0, 0, 0], ["S", "4b", 0.5, 0.5, 0.5]], "relaxed_in": "r²SCAN", "starting_structure": "a measured one from the Crystallography Open Database"}, "values": {"bulk_modulus_in_GPa": 56, "shear_modulus_in_GPa": 41, "Young's_modulus_in_GPa": 100}, "notes_on_the_results": {"notes": ["Elastic constants in GPa (atoms relaxed under strains of about 2%): C₁₁ = 144, C₁₂ = 11.8, C₄₄ = 30.1.", "A polycrystal, by Hill's mean: bulk modulus 55.8 GPa, shear modulus 41.4 GPa, Young's modulus 99.6 GPa, Poisson's ratio 0.20."]}, "run_times": {"this_calculation": ["The learned potential PET-OMat, finite-difference Hessian to precondition DFT's relaxation, 3 runs (2 atoms): 1 s each on 4 vCPUs (AMD EPYC), summing to 3 s.", "VASP, r²SCAN relaxation in a fixed cell for the elastic constants, 2 runs (2 atoms, 20×20×20 k-mesh, spin-polarised, 1 step): 8.0 to 8.8 min each on 32 vCPUs (AMD EPYC).", "VASP, r²SCAN relaxation in a fixed cell for the elastic constants (2 atoms, 20×20×20 k-mesh, spin-polarised, 1 step): 2.4 min on 16 vCPUs (Intel Xeon).", "Together these used 9.6 vCPU-hours."]}}